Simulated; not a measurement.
{"formula": "BaSrSeF2", "space_group": "P4mm", "property": "electric field gradients and quadrupole couplings", "method": {"name": "r²SCAN+rVV10", "program": "dft", "known_error": "In our tests on 74 crystals, 83 quadrupole couplings of various elements lay typically 10% from the measured ones, and within 25% four times in five, though small ones can be far off."}, "notes": ["The gradients are for atoms at rest. Vzz is the tensor's principal value of largest size. A coupling is the size of eQVzz/h, for the isotope's tabulated quadrupole moment Q (Stone, IAEA, INDC(NDS)-0833, 2021).", "The remaining notes are on the crystal's structure and ground state.", "The gap in r²SCAN+rVV10 is typically 20 to 30% too narrow, by our tests."], "structure": {"cell": {"a": 4.482, "c": 6.491}, "sites": [["Ba", "1a", 0, 0, 0], ["Sr", "1b", 0.5, 0.5, 0.3863], ["Se", "1b", 0.5, 0.5, 0.8443], ["F", "2c", 0.5, 0, 0.2676]], "relaxed_in": "r²SCAN+rVV10", "starting_structure": "a calculated one from the Alexandria database"}, "values": {"sites": {"Ba": {"Vzz_1e21_V_per_m2": 11.8, "asymmetry": 0.0, "Vzz_axis": "along c", "isotope": "137Ba", "quadrupole_coupling_size_MHz": 67.6, "highest_NQR_line_MHz": 33.8}, "Sr": {"Vzz_1e21_V_per_m2": 1.77, "asymmetry": 0.0, "isotope": "87Sr", "quadrupole_coupling_size_MHz": 13.1, "highest_NQR_line_MHz": 2.18}, "Se": {"Vzz_1e21_V_per_m2": 0.136, "asymmetry": 0.0}, "F": {"Vzz_1e21_V_per_m2": 1.09, "asymmetry": 0.08}}}, "ground_state": {"method": "r²SCAN+rVV10", "program": "dft", "energy_above_hull_meV_per_atom": 124, "magnetic_order": "none"}, "run_times": {"this_property": ["r²SCAN+rVV10 single point with electric field gradients (5 atoms, 294 k-points): 9 s on 4 vCPUs (AMD EPYC)."]}}